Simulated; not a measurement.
{"formula": "C", "space_group": "P6/mmm", "property": "relaxed structure and formation energy", "method": {"name": "r²SCAN+rVV10", "program": "dft", "known_error": "On layered crystals in our tests, it missed measured formation enthalpies by 0.08 eV per atom and volumes by 1.9% on average. Its competing phases and elements may have used any of our builds. Put on one zero, their energies agreed within 0.13 meV per atom in nine of ten, but about one magnetic run in fifty ended in another state."}, "notes": ["The hull is built from a list of measured and predicted phases of these elements, in the same method. Most of those were relaxed by a learned potential and then loosely by DFT, which in a few left the potential's cell as it was."], "caution": "Some of these results are doubtful; see the notes after them.", "values": {"formation_energy_eV_per_atom": 0.012, "energy_above_hull_meV_per_atom": 12, "cohesive_energy_eV_per_atom": 7.7, "band_gap_eV": 0.0, "states_at_fermi_level_per_eV_per_atom": 0.015, "unenhanced_sommerfeld_coefficient_mJ_per_K2_per_mol_of_atoms": 0.04, "density_g_per_cm3": 2.15, "volume_Å3_per_atom": 9.26, "magnetic_order": "none", "dimensions_of_bonding": 2, "is_polar": false, "nearest_neighbours_Å": {"C–C": 1.42}, "neighbours": {"C": "3 C at 1.42 Å"}}, "measured": ["Measured on C (graphite): Sommerfeld coefficient 0.0138 mJ/(K²·mol of atoms) (single crystal, natural crystal, fit below 1.2 K, low-temperature calorimetry).", "Measured on C (graphite, P63/mmc): Sommerfeld coefficient 0.0138 mJ/(K²·mol of atoms) (single crystal, natural crystal, measured down to 0.4 K, low-temperature calorimetry).", "Measured on C (P63/mmc): Sommerfeld coefficient 0.0138 mJ/(K² mol of atoms) (below 1.2 K, from the heat capacity, on natural Madagascar graphite).", "Measured on C (phase not stated): band gap 5.4 eV.", "Measured on C (phase not stated): band gap 5.47 eV (300 K).", "Measured on C (diamond, Fd-3m): band gap 5.5 eV (300 K).", "Measured on C (diamond, Fd-3m): cohesive energy 7.4 eV per atom.", "Measured on C (phase not stated): cohesive energy 7.37 eV per atom (heat of sublimation).", "Measured on C (diamond, Fd-3m): cohesive energy 170.9 kcal/mol (heat of sublimation).", "Measured on C (graphite, P63/mmc): density 2.22 g/cm³ (true density).", "Measured on C (hexagonal, P63/mmc): density 2.26 g/cm³ (293 K).", "Measured on C (phase not stated): density 2.3 g/cm³ (293 K, lower of two allotrope values).", "Measured on C (diamond, Fd-3m): formation enthalpy 1.9 kJ/mol (from graphite).", "Measured on C (diamond, Fd-3m): formation enthalpy 1.9 kJ/mol, or 0.0197 eV/atom.", "Measured on C (diamond, Fd-3m): formation enthalpy 1.9 kJ/mol (298 K, calorimetry).", "Measured on C (Fd-3m): volume 5.67 Å³/atom (293 K, diffraction).", "Measured on C (Fd-3m): volume 5.67 Å³/atom (323 K, diffraction)."], "structure": {"cell": {"a": 2.455, "c": 3.548}, "sites": [["C", "2c", "1/3", "2/3", 0]], "relaxed_in": "r²SCAN+rVV10", "before_relaxation": {"source": "a calculated one from the Alexandria database", "space_group": "P6/mmm", "cell": {"a": 2.468, "c": 4.533}, "sites": [["C", "2c", "1/3", "2/3", 0]]}}, "notes_on_the_results": {"notes": ["DFT reaches this structure both by itself and after a learned potential has taken the relaxation's first steps. No distortion of lower symmetry was looked for, except any that an order of spins or orbitals brings, so the crystal may be unstable against one.", "The states at the Fermi level are averaged over about 0.1 eV. The mesh of k-points doesn't resolve so few, so they and the Sommerfeld coefficient are only rough.", "The crystal's relaxation moved far from the starting structure.", "The strongest bonds, judged by their lengths, form layers, and the shortest contact between those is C–C at 3.55 Å.", "The formation energy is relative to graphite.", "Another structure of this formula, a measured one (COD 1200018) in space group R-3m, lies 11 meV per atom below the crystal. That structure has a formation energy of 0.000 eV per atom and 8.7 Å³ per atom, and is listed with 2 atoms in its primitive cell. On its own mesh of k-points, that structure's gap is 0.5 eV in r²SCAN+rVV10 (a full calculation, which looks between those k-points, may find it up to 1 eV narrower, or closed).", "No moments survive from a start with parallel spins.", "Its electrons could fill whole bands, but these overlap the next by at least 1.03 eV."]}, "run_times": {"relaxation_and_ground_state": ["The learned potential PET-MAD, first guess at the structure, which DFT may not use (2 atoms): 10 s on 4 vCPUs (AMD EPYC).", "r²SCAN+rVV10 single point, 2 runs (2 atoms, spin-polarised): 4 s (486 k-points) and 5 s (405 k-points) on 4 vCPUs (AMD EPYC).", "r²SCAN+rVV10 relaxation, 5 runs (2 atoms): from 6 s (5,600 k-points, 2 steps) to 12 s (13,851 k-points, 6 steps) on 4 vCPUs (AMD EPYC), summing to 43 s.", "r²SCAN+rVV10 single point with band energies (2 atoms, 2,816 k-points, bands at 770 k-points): 5 s on 4 vCPUs (AMD EPYC).", "Together these used 4.5 vCPU-minutes."]}}